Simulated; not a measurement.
{"formula": "NpFe4Al8", "space_group": "I4/mmm", "property": "electric field gradients and quadrupole couplings", "method": {"name": "r²SCAN", "program": "dft", "known_error": "In our tests on 74 crystals, none a known magnet or with a U, 83 quadrupole couplings lay typically 10% from the measured ones, but small ones can be far off, and in four salts with nearly degenerate d orbitals Fe's Mössbauer splittings were mostly 1.6 to 3 times too large."}, "notes": ["The gradients are for atoms at rest. Vzz is the tensor's principal value of largest size. A coupling is the size of eQVzz/h, for the isotope's tabulated quadrupole moment Q (Stone, IAEA, INDC(NDS)-0833, 2021). A site's number counts its element's sites in the structure's order.", "Spin–orbit coupling is left out, which can move the gradients at and beside Np. In our tests it moved some heavy elements' by next to nothing, and Bi's in Bi₂Se₃ by over half.", "The remaining notes are on the crystal's structure and ground state.", "A partly filled 5f shell has several states in r²SCAN, and a calculation can end in one that is up to 0.1 eV per atom above the lowest, with another gap and another ranking of the magnetic orders. In our tests, r²SCAN's volumes for metals with moments on uranium, plutonium or americium ran from 6% too small to 15% too large.", "The ground state's moments on neptunium are the spins alone, without the orbital moments that spin–orbit coupling brings. The real moments on neptunium, and their order, may be quite different, and in many such metals they vanish.", "DFT can miss strong correlation in the 5f bands of neptunium, so the real states at the Fermi level may be quite different.", "r²SCAN can give a metal moments that are too large, or that the real one lacks, and can choose the wrong order."], "caution": "Some of these results are doubtful; see the notes after them.", "structure": {"cell": {"a": 8.779, "c": 4.956}, "sites": [["Np", "2a", 0, 0, 0], ["Fe", "8f", 0.25, 0.25, 0.25], ["Al", "8i", 0.3436, 0, 0], ["Al", "8j", 0.2806, 0.5, 0]], "relaxed_in": "r²SCAN", "starting_structure": "a calculated one from the Materials Project"}, "values": {"sites": {"Np": {"Vzz_1e21_V_per_m2": null}, "Fe": {"Vzz_1e21_V_per_m2": -3.45, "asymmetry": 0.2}, "Al1": {"Vzz_1e21_V_per_m2": -1.84, "asymmetry": 0.83, "Vzz_axis": "at right angles to c", "isotope": "27Al", "quadrupole_coupling_size_MHz": 6.53, "highest_NQR_line_MHz": 1.78}, "Al2": {"Vzz_1e21_V_per_m2": 2.88, "asymmetry": 0.72, "Vzz_axis": "at right angles to c", "isotope": "27Al", "quadrupole_coupling_size_MHz": 10.2, "highest_NQR_line_MHz": 2.83}}}, "ground_state": {"method": "r²SCAN", "program": "dft", "energy_above_hull_meV_per_atom": 0, "magnetic_order": "ferrimagnetic", "kind_of_order_is_decided_in_this_method": false}, "notes_on_the_results": {"notes": ["In 10²¹ V/m², Vzz comes out as +16.3 (asymmetry 0.21) at Np. That isn't given as a value, since the f shell may be partly filled, and this calculation can't be relied on for which of its orbitals are filled.", "By Löwdin's projections, Al1's p orbital along the axis of Vzz holds 0.86 electrons, and the two across it 0.71 each on average; Al2's p orbital along the axis of Vzz holds 0.66 electrons, and the two across it 0.83 each on average. These counts move charge from anions to cations, so they compare only between sites with like neighbours, and to about 0.03 electron. In our tests an imbalance of under 0.2 electron followed the gradient poorly.", "At Fe, a coarser mesh of k-points may change the gradient by up to a quarter, or by 0.04 × 10²¹ V/m² where it is small.", "The gradients are those of the magnetic state, whose order, uneven filling of the orbitals or slight distortion can give a site a gradient or an asymmetry that the structure's symmetry forbids. Where it makes a site's atoms differ, the largest is given. Vzz runs from −3.45 to −2.56 at Fe. An NQR line leaves out the hyperfine field of that order, which would split it.", "Where the asymmetry is near 1, Vzz's sign and axis say little.", "The remaining notes are on the crystal's structure and ground state.", "The magnetic order is undecided, since most of the net moment is that of Np spins, alone or in chains or layers, on which the other spins' couplings largely cancel, and no order was obtained that differs only in that these alternate.", "In its magnetic order, a distortion strains the crystal by up to 0.6% and shifts atoms by up to 0.01 Å, which is averaged out in the structure that is given."]}, "run_times": {"this_property": ["r²SCAN single point with electric field gradients, 2 runs (13 atoms, spin-polarised): 40 s (500 k-points) and 56 s (1,215 k-points) on 16 vCPUs (AMD EPYC).", "r²SCAN single point (13 atoms, 500 k-points, spin-polarised): 42 s on 16 vCPUs (AMD EPYC).", "Together these used 37 vCPU-minutes."]}}